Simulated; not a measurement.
{"formula": "TlV2O4(IO3)3", "space_group": "Ima2", "property": "electric field gradients and quadrupole couplings", "method": {"name": "r²SCAN", "program": "dft", "known_error": "In our tests on 74 crystals, 83 quadrupole couplings of various elements lay typically 10% from the measured ones, and within 25% four times in five, though small ones can be far off."}, "notes": ["The gradients are for atoms at rest. Vzz is the tensor's principal value of largest size. A coupling is the size of eQVzz/h, for the isotope's tabulated quadrupole moment Q (Stone, IAEA, INDC(NDS)-0833, 2021). A site's number counts its element's sites in the structure's order.", "Spin–orbit coupling is left out, which can move the gradients at and beside Tl and I. In our tests it moved some heavy elements' by next to nothing, and Bi's in Bi₂Se₃ by over half.", "We haven't compared a gradient at Tl with measurement, so the known error doesn't cover it.", "The remaining notes are on the crystal's structure and ground state.", "The gap in r²SCAN is typically 20 to 30% too narrow, by our tests."], "caution": "Some of these results are doubtful; see the notes after them.", "structure": {"cell": {"a": 13.827, "b": 10.338, "c": 8.085}, "sites": [["Tl", "4b", 0.25, 0.1049, 0.0097], ["V", "8c", 0.1291, 0.0168, 0.4728], ["I", "4b", 0.25, 0.7239, 0.2197], ["I", "8c", 0.0105, 0.2464, 0.2427], ["O", "4a", 0, 0, 0.5155], ["O", "4b", 0.25, 0.5173, 0.8913], ["O", "4b", 0.25, 0.6577, 0.4249], ["O", "8c", 0.0335, 0.1608, 0.9254], ["O", "8c", 0.0974, 0.6548, 0.8027], ["O", "8c", 0.1021, 0.1149, 0.2722], ["O", "8c", 0.1528, 0.1358, 0.5945], ["O", "8c", 0.1496, 0.6219, 0.1385]], "relaxed_in": "r²SCAN", "starting_structure": "a measured one from the Crystallography Open Database"}, "values": {"sites": {"Tl": {"Vzz_1e21_V_per_m2": 6.51, "asymmetry": 0.38}, "V": {"Vzz_1e21_V_per_m2": 6.84, "asymmetry": 0.86, "isotope": "51V", "quadrupole_coupling_size_MHz": 8.6, "highest_NQR_line_MHz": 1.7}, "I1": {"Vzz_1e21_V_per_m2": -57.9, "asymmetry": 0.43, "Vzz_axis": "at 48° to its shortest bond (to O)", "isotope": "127I", "quadrupole_coupling_size_MHz": 964, "highest_NQR_line_MHz": 280}, "I2": {"Vzz_1e21_V_per_m2": -57.5, "asymmetry": 0.35, "Vzz_axis": "at 53° to its shortest bond (to O)", "isotope": "127I", "quadrupole_coupling_size_MHz": 956, "highest_NQR_line_MHz": 280}, "O1": {"Vzz_1e21_V_per_m2": 2.76, "asymmetry": 0.59, "isotope": "17O", "quadrupole_coupling_size_MHz": 1.71, "highest_NQR_line_MHz": 0.484}, "O2": {"Vzz_1e21_V_per_m2": -5.0, "asymmetry": 0.14, "isotope": "17O", "quadrupole_coupling_size_MHz": 3.1, "highest_NQR_line_MHz": 0.925}, "O3": {"Vzz_1e21_V_per_m2": 14.5, "asymmetry": 0.13, "isotope": "17O", "quadrupole_coupling_size_MHz": 8.95, "highest_NQR_line_MHz": 2.68}, "O4": {"Vzz_1e21_V_per_m2": 13.7, "asymmetry": 0.11, "isotope": "17O", "quadrupole_coupling_size_MHz": 8.46, "highest_NQR_line_MHz": 2.53}, "O5": {"Vzz_1e21_V_per_m2": 13.3, "asymmetry": 0.32, "isotope": "17O", "quadrupole_coupling_size_MHz": 8.26, "highest_NQR_line_MHz": 2.43}, "O6": {"Vzz_1e21_V_per_m2": 14.0, "asymmetry": 0.35, "isotope": "17O", "quadrupole_coupling_size_MHz": 8.64, "highest_NQR_line_MHz": 2.53}, "O7": {"Vzz_1e21_V_per_m2": 1.8, "asymmetry": 0.77, "isotope": "17O", "quadrupole_coupling_size_MHz": 1.12, "highest_NQR_line_MHz": 0.306}, "O8": {"Vzz_1e21_V_per_m2": 14.0, "asymmetry": 0.39, "isotope": "17O", "quadrupole_coupling_size_MHz": 8.65, "highest_NQR_line_MHz": 2.52}}}, "ground_state": {"method": "r²SCAN", "program": "dft", "energy_above_hull_meV_per_atom": 6, "magnetic_order": "none"}, "notes_on_the_results": {"notes": ["By Löwdin's projections, I1's p orbital along the axis of Vzz holds 1.11 electrons, and the two across it 0.83 each on average; I2's p orbital along the axis of Vzz holds 1.15 electrons, and the two across it 0.83 each on average. These counts move charge from anions to cations, so they compare only between sites with like neighbours, and to about 0.03 electron. In our tests such counts followed large changes of a gradient, but not always those of about 10%.", "Where the asymmetry is near 1, Vzz's sign and axis say little."]}, "run_times": {"this_property": ["r²SCAN single point with electric field gradients (38 atoms, 72 k-points): 34 s on 16 vCPUs (AMD EPYC).", "r²SCAN single point (38 atoms, 72 k-points): 51 s on 16 vCPUs (AMD EPYC).", "Together these used 23 vCPU-minutes."]}}